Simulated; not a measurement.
{"formula": "Li3PaSe4", "space_group": "P2/c", "property": "Bader charges", "method": {"name": "r²SCAN, with Bader's analysis of the density", "program": "our DFT code", "known_error": "In our tests on over 100 crystals, our DFT code's and VASP's mean charges of an element differed by 0.01 e in the median, and by about 0.3 e at most, in perchlorates, where our DFT code's match a calculation with all the electrons."}, "notes": ["Sites are numbered by element in the order of the structure's list, and are given only where an element's atoms differ by 0.05 e or more.", "A Bader charge is not an oxidation state: in a salt it's usually smaller, and in an alloy it also counts how the atoms share the space.", "Our own script averages the atoms' charges, and gives any maximum of the density on a bond between two like atoms of a non-metal or metalloid to those atoms.", "The values leave out spin–orbit coupling.", "The remaining notes are on the crystal's structure and ground state.", "Few compounds of Pa have been made, so a missing competing phase is likelier than usual.", "The gap in r²SCAN is typically 20 to 30% too narrow, by our tests.", "With spin–orbit coupling a gap in r²SCAN is usually too narrow, so it needn't be nearer the real one than the gap without."], "values": {"mean_charges_e": {"Li": 0.91, "Pa": 2.17, "Se": -1.22}, "charges_of_unlike_sites_e": {"Se1": -1.28, "Se2": -1.17}, "mean_basin_volumes_Å3": {"Li": 4.0, "Pa": 19.7, "Se": 36.5}}, "structure": {"cell": {"a": 6.823, "b": 7.975, "c": 6.961, "beta": 110.09}, "sites": [["Li", "2e", 0, 0.1043, 0.25], ["Li", "2e", 0, 0.6425, 0.25], ["Li", "2f", 0.5, 0.8845, 0.25], ["Pa", "2f", 0.5, 0.3545, 0.25], ["Se", "4g", 0.2454, 0.1246, 0.0071], ["Se", "4g", 0.2581, 0.3856, 0.4997]], "relaxed_in": "r²SCAN", "starting_structure": "a calculated one from the Alexandria database"}, "ground_state": {"method": "r²SCAN", "program": "our DFT code", "energy_above_hull_meV_per_atom": 0, "magnetic_order": "none"}, "run_times": {"this_property": ["Our DFT code, r²SCAN single point with Bader charges (16 atoms, 120 k-points): 9 s on 16 vCPUs (AMD EPYC)."]}}